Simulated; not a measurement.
{"formula": "Zr4InAlC2", "space_group": "P-6m2", "property": "electric field gradients and quadrupole couplings", "method": {"name": "r²SCAN", "program": "dft", "known_error": "In our tests on 74 crystals, 83 quadrupole couplings of various elements lay typically 10% from the measured ones, and within 25% four times in five, though small ones can be far off."}, "notes": ["The gradients are for atoms at rest. Vzz is the tensor's principal value of largest size. A coupling is the size of eQVzz/h, for the isotope's tabulated quadrupole moment Q (Stone, IAEA, INDC(NDS)-0833, 2021). A site's number counts its element's sites in the structure's order.", "Spin–orbit coupling is left out, which can move the gradients at and beside In. In our tests it moved some heavy elements' by next to nothing, and Bi's in Bi₂Se₃ by over half.", "At Zr1, Zr2, In and C, a coarser mesh of k-points may change the gradient by up to a quarter, or by 0.04 × 10²¹ V/m² where it is small."], "structure": {"cell": {"a": 3.341, "c": 14.807}, "sites": [["Zr", "2g", 0, 0, 0.3398], ["Zr", "2h", "1/3", "2/3", 0.1707], ["In", "1a", 0, 0, 0], ["Al", "1d", "1/3", "2/3", 0.5], ["C", "2i", "2/3", "1/3", 0.2541]], "relaxed_in": "r²SCAN", "starting_structure": "a calculated one from the Open Quantum Materials Database"}, "values": {"sites": {"Zr1": {"Vzz_1e21_V_per_m2": 3.84, "asymmetry": 0.0, "isotope": "91Zr", "quadrupole_coupling_size_MHz": 16.3, "highest_NQR_line_MHz": 4.9}, "Zr2": {"Vzz_1e21_V_per_m2": 4.83, "asymmetry": 0.0, "isotope": "91Zr", "quadrupole_coupling_size_MHz": 20.6, "highest_NQR_line_MHz": 6.17}, "In": {"Vzz_1e21_V_per_m2": -26.9, "asymmetry": 0.0, "isotope": "115In", "quadrupole_coupling_size_MHz": 502, "highest_NQR_line_MHz": 83.6}, "Al": {"Vzz_1e21_V_per_m2": -5.42, "asymmetry": 0.0, "Vzz_axis": "along c", "isotope": "27Al", "quadrupole_coupling_size_MHz": 19.2, "highest_NQR_line_MHz": 5.77}, "C": {"Vzz_1e21_V_per_m2": 0.23, "asymmetry": 0.0}}}, "ground_state": {"method": "r²SCAN", "program": "dft", "energy_above_hull_meV_per_atom": 36, "magnetic_order": "none"}, "notes_on_the_results": {"notes": ["By Löwdin's projections, Al's p orbital along the axis of Vzz holds 1.06 electrons, and the two across it 0.64 each on average. These counts move charge from anions to cations, so they compare only between sites with like neighbours, and to about 0.03 electron. In our tests such counts followed large changes of a gradient, but not always those of about 10%."]}, "run_times": {"this_property": ["r²SCAN single point with electric field gradients (8 atoms, 3,456 k-points): 11 s on 16 vCPUs (Intel Xeon).", "r²SCAN single point with electric field gradients (8 atoms, 1,805 k-points): 41 s on 4 vCPUs (Intel Xeon).", "r²SCAN single point (8 atoms, 900 k-points): 31 s on 4 vCPUs (Intel Xeon).", "Together these used 7.7 vCPU-minutes."]}}